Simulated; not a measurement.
{"formula": "RhZnGe", "space_group": "P4/nmm", "property": "optical response and colour of a metal", "method": {"name": "r²SCAN", "program": "dft", "known_error": "In our tests on 21 metals, its reflectance near 633 nm missed the measured one by 4 percentage points in the median, but by 19 to 28 in copper, TiN and AuAl₂, and in an earlier test by 38 in VN."}, "notes": ["The spectrum is that of independent particles, without local fields or spin–orbit coupling. The free electrons' damping isn't calculated, but taken as 0.1 eV. The transitions between bands are smeared by 0.1 eV, and their lifetimes, which would smooth peaks and dips, are left out.", "A reflectance is a flat surface's at normal incidence, and the colour is that of its mirror reflection in daylight. They and ε are means over polarisations. The film is free-standing and has that mean ε, and the sunlight is AM1.5G. The sphere is far smaller than the wavelength, and a value for a range is a mean over photon energy. The dip is the lowest clear local minimum from 390 to 750 nm, and its place is only rough.", "The lowest plasmon is taken as the first energy at which ε₁ rises through zero with an ε₂ under 2, or under 5 if that zero is sharp. The strongest peak of energy loss can lie far higher. Over 8 eV ε₁ often grazes zero, so the plasmon can be many eV wide, and another zero could have counted. Its energy hasn't been tested against measurement."], "structure": {"origin_choice": 2, "cell": {"a": 3.435, "c": 7.519}, "sites": [["Rh", "2c", 0.25, 0.25, 0.2754], ["Zn", "2a", 0.75, 0.25, 0], ["Ge", "2c", 0.25, 0.25, 0.6157]], "relaxed_in": "r²SCAN", "starting_structure": "a calculated one from the Alexandria database"}, "values": {"unscreened_plasma_energy_of_free_electrons_eV": 5.57, "least_unscreened_plasma_energy_over_polarisations_eV": 4.33, "polarisation_of_plasmon_and_onset": "across c", "lowest_plasmon_eV": 18.02, "interband_onset_eV": null, "reflectance_percent": {"450 nm": 41, "550 nm": 35, "633 nm": 42, "650 nm": 46}, "permittivity_at_633_nm": {"ε1": -0.44, "ε2": 8.8}, "dip_in_reflectance": {"wavelength_nm": 560, "reflectance_percent": 35}, "interband_ε2": {"0.5 eV": 42, "0.75 eV": 22, "1 eV": 30, "1.25 eV": 24, "1.5 eV": 14, "2 eV": 8.3, "3 eV": 14, "5 eV": 14}, "plasmonic_quality_−ε1/ε2_at_633_nm": 0.05, "colour_CIELAB": {"L*": 67, "a*": 6, "b*": -5, "C*": 8}, "sunlight_absorbed_by_an_opaque_piece_percent": 44, "daylight_through_a_10_nm_film_percent": 42, "width_of_hyperbolic_range_eV": 0.0, "absorption_of_a_small_sphere_in_water_um2_per_um3": {"400 to 700 nm": 16, "700 to 1350 nm": 7.0}, "mean_interband_ε2_from_800_to_2500_nm": 24}, "ground_state": {"method": "r²SCAN", "program": "dft", "energy_above_hull_meV_per_atom": 121, "magnetic_order": "none"}, "notes_on_the_results": {"notes": ["The free electrons' plasma energy is 5.57 eV (6.1 across c and 4.3 along c). The plasmon is given for light polarised across c, where the crystal conducts best. That polarisation's ε₁ first rises through zero at 2.01 eV, but with an ε₂ of 7.4 that is too damped to count as a plasmon. The lowest zero that is sharp, or has little loss, is the plasmon at 18.02 eV.", "Up to 8 eV, the mean ε₂ of the transitions between bands has a local peak of 16 at 3.5 eV. For light polarised across c, the ε₂ of the transitions between bands is already over 1 at 0.3 eV, the lowest energy that is looked at, so no onset is given. A clear window, in which it stays under 1 just above the plasmon, is looked for only where the plasmon lies under 5 eV.", "At 633 nm, by axis, ε is −1.3 + 7.6i across c and 1.3 + 11i along c.", "Between 0.5 and 5 eV, a small sphere of it in water absorbs with its most prominent peak at 1.93 eV, where its cross-section for each volume is 22 μm² per μm³ and ε is −2.1 + 7.8i for the polarisation that absorbs most. By 5 eV that cross-section has risen further, to 38. The sphere's plasmon needs ε₁ near −3.5 and a small ε₂.", "From 4.39 eV to 5.09 eV, ε₁ is negative for one polarisation and positive for another, and that is the widest of several such stretches. But to count as hyperbolic it has to be larger in size than ε₂ in both, and no such range is 0.05 eV wide. Within that stretch it comes nearest at 4.95 eV, where ε is −1.5 + 14i across c and 1.6 + 14i along c."]}, "run_times": {"this_property": ["r²SCAN single point with independent-particle optics (6 atoms, 648 k-points, 324-point k-mesh for the optics, 82 bands, k·p interpolation between the k-points): 59 s on 4 vCPUs (AMD EPYC)."]}}